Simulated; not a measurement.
{"material": "amorphous Hf₄₉Al₂₉Zr₂₂ oxynitride with 45% N", "nominal_atomic_percent": {"Al": 11.53, "Hf": 19.49, "N": 27.1, "O": 33.12, "Zr": 8.75}, "how_its_cells_were_made": "The learned potential PET-MAD-S 1.6 cooled 6 melts of about 103 atoms (starting temperature 4300 to 4500 K) at 94 to 99 K/ps, with its pressure corrected to DFT's, to 45% of their starting temperature, and then to 300 K in a few ps. VASP, in r²SCAN+rVV10 without spin, then relaxed each glass's atoms and volume at 0 K. Springs kept the hot anions from pairing. So fast a quench leaves more disorder than a real glass has, and the composition may really crystallise or unmix.", "cells": 6, "density": {"method": "The volume that VASP's r²SCAN+rVV10 gave after the learned potential's quench.", "known_error": "It was 4% from the measured density (root mean square) in 45 oxide glasses and dense films.", "g_per_cm3": 7.34}, "thermal_conductivity": {"method": "Calculated by the harmonic theory of Allen and Feldman, in r²SCAN+rVV10 without spin, by our plane-wave PAW DFT code. That relaxed each cell's atoms again at its volume, to 0.003 eV/Å, and found its force constants by perturbation theory, at 500 eV and Γ. They were interpolated to 4×4×4 wavevectors, with the long-ranged forces of the Born charges. A mode's diffusivity sums its couplings to the others by the heat flux, and we gave that sum's delta function a Gaussian's standard deviation of 1.2 meV, which is four spacings of the lower half of the modes. The modes have Bose–Einstein statistics, and the structure is frozen at every temperature. Anharmonicity, the long free paths of sound waves, any electrons' heat and a film's interfaces are left out.", "known_error": "It usually reads low, and it failed its check on films. For about 55 bulk oxide glasses at room temperature, it gave a median 0.8 of the measured value, and 0.65 to 1.1 for eight in ten. About a quarter of those were measured as diffusivities, which we multiplied by our own heat capacities. For 19 oxide and nitride films the median was 0.8 too, but that range was 0.5 to 1.6, and it predicted the changes between one laboratory's films no better than assuming none. In–Zn and In–Ga–Zn oxides read 0.45 to 0.75, and no oxide of Hf or Zr could be checked. Other temperatures are nearly unchecked, and the cold values can be much lower still, as Si₃N₄'s was at 100 K.", "numerical_tests": "In tests on three to fourteen oxide cells each, other k-points, a higher cutoff or HSE06 moved the value at 300 K by under 2%. Twice the atoms moved Al₂O₃'s by 2%, and SiO₂'s by −1 ± 8%. VASP's force constants, with our own sum, agreed within 3% in two cells.", "cautions": ["Some of these results are doubtful; see the notes after them."], "at_300_k_w_per_m_k": 0.81, "its_standard_error_over_the_cells": 0.009, "by_cell_at_300_k_w_per_m_k": {"1": 0.798, "2": 0.772, "3": 0.829, "4": 0.831, "5": 0.814, "6": 0.816}, "thermal_diffusivity_at_300_k_mm2_per_s": 0.336, "by_temperature_w_per_m_k": {"100 K": 0.372, "150 K": 0.527, "200 K": 0.649, "250 K": 0.741, "300 K": 0.81, "400 K": 0.898, "500 K": 0.949, "600 K": 0.979}, "notes_on_the_results": {"cautions": ["In cell 1, some interpolated modes away from Γ are imaginary, and are left out."]}}, "minimum_thermal_conductivity": {"method": "Cahill and Pohl's formula, for comparison, with the speeds of sound from Voigt's averages of VASP's r²SCAN+rVV10 elastic constants. For those a learned potential proposed how the ions follow a strain.", "known_error": "For about 75 oxides and nitrides, the value at 300 K was a median 1.0 times the measured one, and 0.7 to 1.6 for eight in ten. Such cells' Young's moduli average about a fifth under the measured ones, so the speeds are probably a tenth low.", "longitudinal_and_transverse_speeds_km_per_s": [5.48, 2.88], "at_300_k_w_per_m_k": 1.0, "at_high_temperature_w_per_m_k": 1.2}, "thermodynamics": {"method": "Our harmonic sums over the same r²SCAN+rVV10 modes of our DFT code, at constant volume.", "known_error": "They weren't checked against measurements. They leave out anharmonicity, expansion, the glass transition and the configurational entropy.", "heat_capacity_j_per_g_k": {"100 K": 0.129, "150 K": 0.197, "200 K": 0.253, "250 K": 0.296, "300 K": 0.329, "400 K": 0.372, "500 K": 0.397, "600 K": 0.413}, "vibrational_entropy_at_300_k_j_per_k_and_mole_of_atoms": 18.4, "zero_point_energy_mev_per_atom": 74.1}, "vibrations": {"method": "Our sums over the same harmonic r²SCAN+rVV10 modes and Allen–Feldman diffusivities of our DFT code, with the cells pooled. A participation ratio is 1 where all atoms share a mode's energy equally.", "known_error": "They weren't checked against measurements. In four cells of various glasses, VASP's wavenumbers agreed within about 5 cm⁻¹ (root mean square). So small a cell describes the lowest band poorly, and overstates a localised mode's participation ratio.", "columns": ["per cent of the modes", "their mean diffusivity in mm²/s", "per cent of the conductivity at 300 K", "their mean participation ratio at Γ", "per cent of the infrared intensity at Γ, by the Born charges of every cell"], "by_wavenumber_per_cm": {"0 to 50": [1.3, 0.967, 5.3, 0.15, 0.1], "50 to 100": [6.8, 0.483, 13.4, 0.19, 0.7], "100 to 150": [9.2, 0.369, 13.6, 0.23, 1.4], "150 to 200": [8.1, 0.332, 10.5, 0.3, 2.8], "200 to 250": [7.4, 0.297, 8.2, 0.34, 5.6], "250 to 300": [7.0, 0.281, 7.0, 0.34, 7.5], "300 to 350": [6.6, 0.306, 6.8, 0.38, 8.7], "350 to 400": [6.6, 0.313, 6.6, 0.35, 10.1], "400 to 450": [6.5, 0.32, 6.2, 0.34, 11.2], "450 to 500": [6.5, 0.312, 5.5, 0.33, 10.1], "500 to 550": [5.9, 0.286, 4.2, 0.31, 9.0], "550 to 600": [5.4, 0.278, 3.4, 0.28, 9.6], "600 to 650": [4.9, 0.293, 2.9, 0.28, 6.1], "650 to 700": [4.3, 0.275, 2.2, 0.26, 5.6], "700 to 750": [4.5, 0.27, 2.0, 0.24, 3.7], "750 to 800": [3.9, 0.247, 1.4, 0.2, 3.4], "800 to 850": [2.7, 0.196, 0.7, 0.13, 2.4], "850 to 900": [1.9, 0.137, 0.3, 0.08, 1.5], "900 to 950": [0.4, 0.083, 0.0, 0.04, 0.3], "950 to 1000": [0.1, 0.018, 0.0, 0.02, 0.1]}}, "dielectric_response": {"method": "Perturbation theory in r²SCAN+rVV10 by our DFT code, on a shifted 2×2×2 mesh, with the ions' part from the harmonic modes at Γ. One soft mode can dominate that part in a cell, so these are medians over every cell.", "known_error": "These weren't themselves checked against measurements. In 356 oxide cells both constants were a median 2% above those of a method in VASP, whose static constant erred by about 25% against measured oxides. That one was 1.6 to 1.8 times too high for five of nine films with much La or Zr, and only 0.4 to 0.6 of the four highest measured constants, those of Nb₂O₅, SrTa₂O₆, LaLuO₃ and a bismuth borate.", "electronic_dielectric_constant": 5.38, "static_dielectric_constant": 22.4, "mean_born_charges_e": {"Al": 2.85, "Hf": 4.72, "N": -3.1, "O": -2.54, "Zr": 4.91}}, "run_times": ["r²SCAN+rVV10 relaxation, perturbation theory with a field and Allen–Feldman sums in our DFT code, 6 runs (101 to 103 atoms): 701 to 811 s each on 16 vCPUs (AMD EPYC)."]}